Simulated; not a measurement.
{"series": "Ions by the loss of CO from Mo(CO)ₙ(PF3), in the gas", "what_changes": "the number of CO ligands, n", "about": "These values are gathered from the members' own records, and the series may have further members that aren't given here. A pair of members is compared in the methods that have both. The methods disagree on it if two put it in opposite orders, each by more than any stated margin, and it's otherwise too close to tell if one is within that margin. Signs are counted likewise. A percentage is null where the mean size is within the margin. Agreement between methods doesn't show that they're right.", "quantities": [{"quantity": "the threshold at 0 K of dissociative ionisation, in eV", "methods_and_checks": ["A threshold is the least energy that an electron has to bring for the parts at rest, with no barrier or resonance calculated, and a negative one means that the step gives out energy. Single points in PySCF, in a triple-zeta basis with diffuse functions (quadruple zeta for CCSD(T)), on ωB97X-D3(BJ) structures, with a shared spin–orbit shift and, unless the value is vertical, zero-point energy. A member may never have been made. Each ion has the lowest form that any start reached. Other isomers weren't searched for, and may lie lower. The check that follows covers only the members that are marked as within it. On 16 measured thresholds of dissociative ionisation (of halomethanes, three hydrides and three carbonyls), ωB97M-V is off by a mean of 0.25 eV (2.1%), which passes the limit of 3% that was set beforehand, as do its trends."], "members": [{"member": "e⁻ + Mo(CO)(PF3) → Mo(PF3)⁺ + CO + 2 e⁻", "note": "CCSD(T) is unsure, since its triples move it by 0.78 eV for this value. The singlet of Mo(CO)(PF3) lies too close to its triplet to be sure of its spin.", "ωB97M-V": 7.73, "PBE0-D3(BJ)": 8.16, "r²SCAN-D4": 8.42, "B2GP-PLYP-D3(BJ)": 8.27, "CCSD(T)": 7.97}, {"member": "e⁻ + Mo(CO)2(PF3) → Mo(CO)(PF3)⁺ + CO + 2 e⁻", "note": "ωB97M-V lies 0.62 eV outside the other functionals' range for this value, so the main value is unsure. In smaller compounds of transition metals where it did so, CCSD(T) usually lay towards the others. The quartet of Mo(CO)(PF3)⁺ lies too close to its sextet to be sure of its spin.", "ωB97M-V": 9.13, "PBE0-D3(BJ)": 9.75, "r²SCAN-D4": 10.06, "B2GP-PLYP-D3(BJ)": 9.97}, {"member": "e⁻ + Mo(CO)3(PF3) → Mo(CO)2(PF3)⁺ + CO + 2 e⁻", "note": "ωB97M-V lies 0.51 eV outside the other functionals' range for this value, so the main value is unsure. In smaller compounds of transition metals where it did so, CCSD(T) usually lay towards the others.", "ωB97M-V": 9.24, "PBE0-D3(BJ)": 9.76, "r²SCAN-D4": 9.87, "B2GP-PLYP-D3(BJ)": 9.9}, {"member": "e⁻ + Mo(CO)4(PF3) → Mo(CO)3(PF3)⁺ + CO + 2 e⁻", "note": "ωB97M-V lies 0.53 eV outside the other functionals' range for this value, so the main value is unsure. In smaller compounds of transition metals where it did so, CCSD(T) usually lay towards the others.", "ωB97M-V": 9.36, "PBE0-D3(BJ)": 9.88, "r²SCAN-D4": 10.02, "B2GP-PLYP-D3(BJ)": 10.03}, {"member": "e⁻ + Mo(CO)5(PF3) → Mo(CO)4(PF3)⁺ + CO + 2 e⁻", "note": "ωB97M-V lies 0.55 eV outside the other functionals' range for this value, so the main value is unsure. In smaller compounds of transition metals where it did so, CCSD(T) usually lay towards the others.", "ωB97M-V": 9.56, "PBE0-D3(BJ)": 10.11, "r²SCAN-D4": 10.25, "B2GP-PLYP-D3(BJ)": 10.26}], "agreement": {"margin": 0.05, "all methods": {"on_each_member's_sign": {"agree": 5, "disagree": 0}, "on_each_pair's_order": {"agree": 8, "disagree": 1, "too_close_to_tell": 1}}, "PBE0-D3(BJ) against ωB97M-V": {"on_each_member's_sign": {"agree": 5, "disagree": 0}, "on_each_pair's_order": {"agree": 9, "disagree": 0, "too_close_to_tell": 1}, "mean_difference": 0.528, "mean_absolute_difference_as_percent_of_the_mean_size": 5.9, "mean_absolute_difference_in_changes_between_members_as_percent_of_their_mean_size": 10.5}, "r²SCAN-D4 against ωB97M-V": {"on_each_member's_sign": {"agree": 5, "disagree": 0}, "on_each_pair's_order": {"agree": 8, "disagree": 1, "too_close_to_tell": 1}, "mean_difference": 0.72, "mean_absolute_difference_as_percent_of_the_mean_size": 8.0, "mean_absolute_difference_in_changes_between_members_as_percent_of_their_mean_size": 16.2}, "B2GP-PLYP-D3(BJ) against ωB97M-V": {"on_each_member's_sign": {"agree": 5, "disagree": 0}, "on_each_pair's_order": {"agree": 9, "disagree": 1}, "mean_difference": 0.682, "mean_absolute_difference_as_percent_of_the_mean_size": 7.6, "mean_absolute_difference_in_changes_between_members_as_percent_of_their_mean_size": 16.5}}}, {"quantity": "the threshold at 0 K of dissociative attachment, with the electron on what remains, in eV", "methods_and_checks": ["A threshold is the least energy that an electron has to bring for the parts at rest, with no barrier or resonance calculated, and a negative one means that the step gives out energy. Single points in PySCF, in a triple-zeta basis with diffuse functions (quadruple zeta for CCSD(T)), on ωB97X-D3(BJ) structures, with a shared spin–orbit shift and, unless the value is vertical, zero-point energy. A member may never have been made. Each ion has the lowest form that any start reached. Other isomers weren't searched for, and may lie lower. Thresholds of attachment aren't checked against measurements."], "members": [{"member": "e⁻ + Mo(CO)(PF3) → Mo(PF3)⁻ + CO", "note": "The methods disagree on the spin of Mo(PF3)⁻: the sextet is lower in PBE0-D3(BJ) and r²SCAN-D4, by up to 0.21 eV. The relaxed Mo(PF3)⁻ is taken as the quartet in every method. The singlet of Mo(CO)(PF3) lies too close to its triplet to be sure of its spin. Its own record has more doubts.", "ωB97M-V": 0.67, "PBE0-D3(BJ)": 1.1, "r²SCAN-D4": 1.22, "B2GP-PLYP-D3(BJ)": 1.23, "CCSD(T)": 0.71}, {"member": "e⁻ + Mo(CO)2(PF3) → Mo(CO)(PF3)⁻ + CO", "ωB97M-V": 1.09, "PBE0-D3(BJ)": 1.29, "r²SCAN-D4": 1.3, "B2GP-PLYP-D3(BJ)": 1.29}, {"member": "e⁻ + Mo(CO)3(PF3) → Mo(CO)2(PF3)⁻ + CO", "ωB97M-V": 0.18, "PBE0-D3(BJ)": 0.27, "r²SCAN-D4": 0.25, "B2GP-PLYP-D3(BJ)": 0.15}, {"member": "e⁻ + Mo(CO)4(PF3) → Mo(CO)3(PF3)⁻ + CO", "ωB97M-V": -0.19, "PBE0-D3(BJ)": -0.13, "r²SCAN-D4": -0.2, "B2GP-PLYP-D3(BJ)": -0.15}, {"member": "e⁻ + Mo(CO)5(PF3) → Mo(CO)4(PF3)⁻ + CO", "ωB97M-V": -0.4, "PBE0-D3(BJ)": -0.38, "r²SCAN-D4": -0.49, "B2GP-PLYP-D3(BJ)": -0.36}], "agreement": {"margin": 0.05, "all methods": {"on_each_member's_sign": {"agree": 5, "disagree": 0}, "on_each_pair's_order": {"agree": 10, "disagree": 0}}, "PBE0-D3(BJ) against ωB97M-V": {"on_each_member's_sign": {"agree": 5, "disagree": 0}, "on_each_pair's_order": {"agree": 10, "disagree": 0}, "mean_difference": 0.16, "mean_absolute_difference_as_percent_of_the_mean_size": 31.6, "mean_absolute_difference_in_changes_between_members_as_percent_of_their_mean_size": 25.0}, "r²SCAN-D4 against ωB97M-V": {"on_each_member's_sign": {"agree": 5, "disagree": 0}, "on_each_pair's_order": {"agree": 10, "disagree": 0}, "mean_difference": 0.146, "mean_absolute_difference_as_percent_of_the_mean_size": 36.8, "mean_absolute_difference_in_changes_between_members_as_percent_of_their_mean_size": 39.1}, "B2GP-PLYP-D3(BJ) against ωB97M-V": {"on_each_member's_sign": {"agree": 5, "disagree": 0}, "on_each_pair's_order": {"agree": 10, "disagree": 0}, "mean_difference": 0.162, "mean_absolute_difference_as_percent_of_the_mean_size": 34.4, "mean_absolute_difference_in_changes_between_members_as_percent_of_their_mean_size": 34.9}}}]}